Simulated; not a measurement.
{"formula": "NpI3", "space_group": "Cmcm", "property": "refractive index and optical absorption", "method": {"name": "r²SCAN+rVV10 by independent particles, moved to HSE06's gap, without excitons, local fields, phonons or spin–orbit coupling", "program": "dft", "known_error": "We have no test on magnets, and in our tests on 54 other crystals with direct gaps over 1.2 eV, it missed the refractive index measured below the gap by 3% on average."}, "notes": ["Spin–orbit coupling, which is left out, splits a partly filled f shell, and may change the gap and this spectrum markedly.", "The onsets share the error of HSE06's gap. We have no test on such magnets, and in our tests on four magnetic dioxides of actinides HSE06 missed the measured gap by 0.3 eV on average.", "The remaining notes are on the crystal's structure and ground state.", "A partly filled 5f shell has several states in r²SCAN, and a calculation can end in one that is up to 0.1 eV per atom above the lowest, with another gap and another ranking of the magnetic orders.", "The ground state's moments on neptunium are the spins alone, without the orbital moments that spin–orbit coupling brings. The real moments on neptunium, and their order, may be quite different, or they may vanish.", "r²SCAN puts the filled 5f levels of neptunium too high and the empty ones too low, so the real gap may be much wider than r²SCAN's, as it was by 1.5 to 2 eV in our tests of three dioxides.", "With spin–orbit coupling a gap in r²SCAN+rVV10 is usually too narrow, so it needn't be nearer the real one than the gap without.", "r²SCAN+rVV10 can choose the wrong magnetic order, or give one to a crystal that really has none."], "caution": "Some of these results are doubtful; see the notes after them.", "structure": {"cell": {"a": 4.316, "b": 14.059, "c": 9.961}, "sites": [["Np", "4c", 0, 0.2406, 0.25], ["I", "4c", 0, 0.5789, 0.25], ["I", "8f", 0, 0.146, 0.5659]], "relaxed_in": "r²SCAN+rVV10", "starting_structure": "a calculated one from the Materials Project"}, "values": {"refractive_index_at_long_wavelengths": 2.28, "electronic_permittivity": 5.2, "refractive_index_at_589_nm": 2.41, "refractive_index_at_589_nm_by_polarisation": {"along a": 2.53, "along b": 2.29, "along c": 2.41}, "birefringence_at_long_wavelengths": 0.158, "birefringence_at_589_nm": 0.239, "abbe_number": null, "onset_of_direct_absorption_at_1_per_μm_eV": 2.75, "onset_above_band_gap_eV": 0.19, "onset_of_direct_absorption_at_10_per_μm_eV": 2.8, "direct_absorption_at_589_nm_per_μm": 0, "efficiency_of_an_ideal_solar_cell_0.5_μm_thick_by_direct_absorption_percent": 7.5}, "ground_state": {"method": "r²SCAN+rVV10", "program": "dft", "energy_above_hull_meV_per_atom": 0, "magnetic_order": "antiferromagnetic"}, "notes_on_the_results": {"notes": ["Every transition is moved up by 1.09 eV, which makes the least direct gap 2.71 eV, as in HSE06. The band gap in HSE06 is 2.56 eV, and without phonons nothing is absorbed between the two.", "The transition across r²SCAN+rVV10's least direct gap is forbidden or nearly so: its Kane energy 2|p|²/m is under 0.01 eV. The first transition at that point whose mean Kane energy is 1 eV or more lies 2.00 eV higher. But absorption is strong just above that gap, so the transition across the least direct gap doesn't describe the edge.", "Some polarisation reaches 1 per μm at 2.73 eV, and at 2.86 eV all of them do, a spread of 0.13 eV. By axis, it is first reached at 2.73 eV along a, 2.86 eV along b and 2.83 eV along c.", "Up to 10 eV, the mean ε₂, smoothed, has peaks of 1.2 at 2.9 eV and 7.9 at 7.1 eV.", "The mean index rises by 0.1466 from 656 to 486 nm, for an Abbe number of 9.6, which doesn't count, since the crystal absorbs at or near those wavelengths.", "Sunlight (AM1.5G) offers 5.5 mA/cm² above the band gap of 2.56 eV, of which a film 500 nm thick on a mirror, with no reflection at its front, absorbs 3.6 by direct transitions. With only the radiative loss of a perfect absorber with that gap, a film's efficiency would be 7.5%.", "In a magnet one shift for all transitions is crude, and those within an ion's own shell, which colour many such crystals, are missing. Its magnetic order, with its orbitals, has less symmetry than the given structure, and so adds to any difference between polarisations. Domains, or warmth, would average that part out. Local fields would lower the index and the absorption most for light polarised perpendicular to its layers. In our tests on four layered semiconductors, that index less the one within the layers was 0.2 to 0.6 too high, so a large birefringence may be half the real one, and a small one many times too small or of the wrong sign. With Np, spin–orbit coupling could lower the edge by anything from almost nothing to about 1.2 eV, depending on which states form it. If p, d or f levels of Np and I form a band edge, spin–orbit coupling mixes them, which can brighten a weak or forbidden transition, though not one that parity forbids, and can shrink the spread between polarisations. r²SCAN+rVV10 misplaces the f levels of Np, so the transitions from or to them are unreliable.", "The order of its spins splits polarisations that the given structure makes alike, so the spread of the onsets is unsure, and the birefringence may owe something to that order.", "The remaining notes are on the crystal's structure and ground state.", "In its magnetic order, a distortion strains the crystal by up to 0.2% and shifts atoms by up to 0.01 Å, which is averaged out in the structure that is given.", "The ground state's band edges weren't searched for again with spin–orbit coupling, so its gap with that may be too wide."]}, "run_times": {"this_property": ["HSE06 single point with band energies (16 atoms, 15 k-points, bands at 7 k-points, spin-polarised): 27 min on 16 vCPUs (AMD EPYC).", "HSE06 single point with band energies (16 atoms, 15 k-points, bands at 7 k-points, spin-polarised): 9.7 min on 32 vCPUs (AMD EPYC).", "PBEsol+U single point, 2 runs (16 atoms, 12 k-points, spin-polarised): 22 to 88 s each on 4 vCPUs (AMD EPYC).", "PBEsol+U single point (16 atoms, 12 k-points, spin-polarised): 73 s on 16 vCPUs (AMD EPYC).", "PBEsol+U search for the lowest filling of the orbitals (16 atoms, 12 k-points, spin-polarised, light settings): 11 min on 4 vCPUs (AMD EPYC).", "r²SCAN+rVV10 single point with independent-particle optics, 2 runs (16 atoms, 80 k-points, spin-polarised): 2.2 min (1 k-point for the optics, 82 empty bands) and 95 min (150 empty bands) on 16 vCPUs (AMD EPYC).", "Together these used 40 vCPU-hours."]}}